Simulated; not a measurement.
{"formula": "K2CrO4", "space_group": "Pnma", "property": "relaxed structure and ground state", "method": {"name": "PBE0", "program": "dft", "in_general": "The crystal is relaxed with density functional theory in a plane-wave PAW code, using PBE0, a hybrid functional with a quarter of exact exchange, with spin. DFT starts from a learned potential's guess (PET-MAD or PET-OMat) where that lies near the starting structure, and from the starting structure too where the guess goes far. A few collinear magnetic orders are tried wherever a moment survives, and the relaxation keeps the starting symmetry unless such an order lowers it. All this is at 0 K, for perfectly ordered crystals, without zero-point energy, spin–orbit coupling, a Hubbard U or long-range dispersion forces. Here r²SCAN relaxes each crystal first and searches its magnetic orders. PBE0 then relaxes it again on a coarser k-mesh, and its energy is corrected to the usual mesh by the change that r²SCAN shows between the two. In HSE06, where we tested it, that leaves an error of about 2 meV per atom in an insulator, and up to 20 in a metal. Where both functionals give a crystal no moments and a gap of over 0.15 eV, and r²SCAN shows that the coarser mesh displaces its structure, that is corrected in the same way."}, "values": {"volume_Å3_per_atom": 17.15, "density_g_per_cm3": 2.69, "formation_energy_eV_per_atom": -1.858, "band_gap_eV": 5.45, "least_direct_gap_eV": 5.45, "magnetic_order": "none"}, "structure": {"cell": {"a": 7.68, "b": 5.975, "c": 10.467}, "sites": [["K", "4c", 0.0019, 0.25, 0.2008], ["K", "4c", 0.3328, 0.25, 0.9236], ["Cr", "4c", 0.2753, 0.25, 0.5819], ["O", "4c", 0.1899, 0.25, 0.4388], ["O", "4c", 0.4855, 0.25, 0.5722], ["O", "8d", 0.2099, 0.0274, 0.6577]], "relaxed_in": "PBE0", "starting_structure": "a measured one from the Crystallography Open Database", "before_relaxation": {"space_group": "Pnma", "cell": {"a": 7.663, "b": 5.922, "c": 10.388}, "sites": [["K", "4c", 0.0111, 0.25, 0.1998], ["K", "4c", 0.3346, 0.25, 0.9145], ["Cr", "4c", 0.271, 0.25, 0.5794], ["O", "4c", 0.1976, 0.25, 0.43], ["O", "4c", 0.4845, 0.25, 0.58], ["O", "8d", 0.1978, 0.0233, 0.6529]]}}, "measured": ["Measured at an unlisted temperature: a = 7.663 Å, b = 5.922 Å and c = 10.388 Å (McGinnety, Acta Crystallographica B, 1972; COD 9007570). The relaxed volume is 1.9% larger. In the measured cell, the relaxed fractional coordinates put every atom within 0.11 Å of its measured place."], "notes_on_the_results": {"notes": ["Relaxed K₂CrO₄: space group Pnma, 28 atoms in the primitive cell, 17.15 Å³ per atom, 2.69 g/cm³", "Neighbours: K1 has 9 O (7 at 2.75 to 2.88 and 2 at 3.28 Å). K2 has 10 O at 2.67 to 3.30 Å [1 more O at 3.86 Å]. Cr has 4 O (1 at 1.62, 2 at 1.63 and 1 at 1.64 Å) [CrO₄ tetrahedron]. O1 has 1 Cr at 1.64 Å and 5 K at 2.81 to 3.10 Å. O2 has 1 Cr at 1.62 Å and 4 K (1 at 2.67, 1 at 2.86 and 2 at 3.28 Å). O3 has 1 Cr at 1.63 Å and 5 K at 2.75 to 3.30 Å. The shortest K–Cr distance is 3.40 Å and K–K 3.86 Å.", "Formation energy: −1.858 eV per atom, from bcc K (space group Im-3m), antiferromagnetic bcc Cr (space group Im-3m) and O₂ molecules.", "Magnetism: no moments. No lower state with moments came from a search in r²SCAN, or from a start with high spins in PBE0.", "r²SCAN had relaxed the crystal to 16.52 Å³ per atom.", "Band gap (PBE0): 5.45 eV, direct, at Γ. On this structure r²SCAN's gap is 3.48 eV, and direct."]}, "run_times": {"this_calculation": ["The learned potential PET-OMat, first guess at the structure, which DFT may not use (28 atoms): 11 s on 4 vCPUs (AMD EPYC).", "r²SCAN single point, 3 runs (28 atoms): from 7 s (8 k-points) to 53 s (24 k-points, spin-polarised) on 4 vCPUs, summing to 75 s.", "r²SCAN single point (28 atoms, 80 k-points): 17 s on 16 vCPUs (AMD EPYC).", "r²SCAN relaxation (28 atoms, 24 k-points, 7 steps): 54 s on 16 vCPUs (AMD EPYC).", "PBE0 single point, 3 runs (28 atoms, 8 k-points): from 2.3 min to 4.0 min (spin-polarised) on 16 vCPUs, summing to 10 min.", "PBEsol+U single point (28 atoms, 8 k-points, spin-polarised): 16 s on 4 vCPUs (Intel Xeon).", "PBE0 relaxation (28 atoms, 8 k-points, 10 steps): 12 min on 16 vCPUs (Intel Xeon).", "r²SCAN single point with band energies, 2 runs (28 atoms, 24 k-points): 8 s (bands at 15 k-points) and 21 s (bands at 57 k-points) on 16 vCPUs.", "PBE0 single point with band energies (28 atoms, 18 k-points, bands at 1 k-point): 3.0 min on 16 vCPUs (AMD EPYC).", "Together these used 7.3 vCPU-hours."]}}